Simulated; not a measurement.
{"fragment": "CH2OH", "formula": "CH3O", "covered_by": "Me-amd*, 4 in the cell, or 2.5 a nm²", "abbreviations": {"Me-amd": "N,N'-dimethylacetamidinate, C4H9N2"}, "face": "Rh(111)", "about": "Part of a network of reactions for the thermal atomic layer deposition of Rh on itself. The slab was cut from the crystal at rev-vdW-DF2's lattice (a = 3.811 Å), and is 6.6 Å thick, with its lowest 50% of atoms held. In rev-vdW-DF2's tests of this slab with Cl, CO and an adatom, a finer k-mesh than the energies' moved an energy of adsorption by up to 0.01 eV (0.6%), a wider cell (where the site was the same) by 0.04 eV (2.1%), and more held layers by 0.06 eV (3.0%), where the percentages are of those energies' mean size. The clean slab has no moment in rev-vdW-DF2, but r²SCAN+rVV10 has a magnetic state that is 3 meV an atom lower, which isn't used.", "method": "Plane-wave PAW DFT in our DFT code. rev-vdW-DF2 made the structures and vibrations, from starts that learned potentials proposed, and r²SCAN+rVV10, optB88-vdW and RPBE are single points on those structures. optB88-vdW is close kin to rev-vdW-DF2, so their agreement shows little. RPBE has no dispersion, so it binds large fragments too weakly, to the slab and to each other. A star marks what is adsorbed. Energies are electronic, with no zero-point energy unless they say so. PET-MAD ran with D3 dispersion. The slab is Rh100, with its lowest 50 atoms held, in a cell of 1.57 nm² by 25 Å, with a dipole correction. Its k-mesh is 2×2 shifted for structures and 3×3 for energies, which are extrapolated from a Gaussian smearing of 0.2 eV. Each energy had a search for lower electronic states. rev-vdW-DF2's also tested for a magnet, and the other methods have spin only where it found one. In a bond or a structure the slab's atoms are marked (s) and the layer's (l), and z is from the slab's highest atom under the layer alone. Atoms count as bonded within 1.22 times the sum of their covalent radii plus 0.1 Å, and hollows of different stacking aren't told apart. Wavenumbers are with the slab held still, so by the reduced mass the stretch of a bond to one of its atoms is too low, by up to about half where that atom is much the lighter. The layer is held still too, so the stretch of a heavy atom's bond to one of its light atoms can be several times too low. The layer's copies are spectators, and whatever the equation names is added to them. Every structure has that same count, which stay whole on the slab but are arranged anew, and its energy is taken against the layer alone, as its own search arranged it, which needn't be the lowest way. What is added can squeeze the spectators into the rest of a small cell, which can cost more than on a wide face at this coverage. Only a metal atom that is added, bare or in a complex, may bond to spectators, and not if one of its ligands is their like. Any other bond to one counts as another species, and so as another step. Whether such a layer would form, or last at a process's temperature, isn't tested here.", "the_layer_alone_in_rev-vdW-DF2": {"copies_by_their_bonds": {"N to 1 Rh (×2)": 4}}, "known_errors": ["Against 9 binding energies of H, O and small molecules on Ru, Rh and Ir, derived from measurements, the mean absolute error was 0.33 eV (29% of the mean size) in rev-vdW-DF2, 0.49 (43%) in r²SCAN+rVV10, 0.33 (29%) in optB88-vdW and 0.29 (25%) in RPBE. In rev-vdW-DF2, all of them were too strong. RPBE's error is mostly that of NH₃ and two alkanes, which it binds too weakly or not at all. In rev-vdW-DF2, 7 differences between them of over 0.2 eV (0.61 on average) were 25% off, and 100% had the right sign. So rev-vdW-DF2 missed our pass mark (0.2 eV and 25%, with differences under 50% off and 85% right in sign). Trends between faces are barely tested. No measured case had a halogen, a precursor or a large ligand, or was on Mo or a compound.", "That check is of clean faces. Among spectators only two values were checked, water's binding among O on Ru and CO's barrier to burning among O on Rh (with 0.44 of a layer, against the measured 0.5), and the mean absolute error was 0.18 eV (20% of the mean size) in rev-vdW-DF2, 0.33 (37%) in r²SCAN+rVV10, 0.18 (21%) in optB88-vdW and 0.27 (30%) in RPBE. These are too few for a pass.", "A lower arrangement may exist. A fragment that is no step's reactant has seldom had such a start.", "Of 161 random states and tops on covered faces, a search twice as long from another seed found one lower by over 0.1 eV for 29 (18%), by 1.12 eV at most, and only a higher one for 25. It found one for 1 of the 2 that had none.", "In 14 random cases with no spin in the narrower cells, VASP's r²SCAN+rVV10 gave the saddles' heights over their two ends within 0.008 eV of this program's on average (1.0% of their mean size), and 0.04 eV at worst."], "search": "The learned potential PET-MAD relaxed 73 starts, and then 32 changes to the lowest. Some were set aside, as a spectator broke up (8 starts). Another learned potential relaxed the lowest again. DFT relaxed 4 of the proposed structures.", "reaction": "CH4(g) + H2O(g) → CH2OH* + 1.5 H2(g)", "its_energy_eV": {"covered": {"rev-vdW-DF2": 0.92, "r²SCAN+rVV10": 0.87, "optB88-vdW": 0.85, "RPBE": 2.09, "range": "1.24 eV, 105% of their mean size (0.07 eV without RPBE)", "signs": "agree"}, "clean": {"rev-vdW-DF2": 0.9, "r²SCAN+rVV10": 0.87, "optB88-vdW": 0.87, "RPBE": 1.75}}, "rise_from_the_clean_face_eV": {"rev-vdW-DF2": 0.02, "r²SCAN+rVV10": 0.0, "optB88-vdW": -0.03, "RPBE": 0.34, "range": "0.37 eV, of values near zero (0.05 eV without RPBE)", "signs": "too near zero to tell"}, "in_rev-vdW-DF2": {"bonded": "C to 1 Rh; O to 1 Rh", "bonded_on_the_clean_face": "C to 1 Rh; O to 1 Rh", "bonds_to_the_slab_Å": {"C1–Rh(s)": [2.07], "O4–Rh(s)": [2.25]}, "own_bonds_Å": {"C1–H2": 1.1, "C1–H3": 1.1, "C1–O4": 1.45, "O4–H5": 0.99}, "bader_charge_e": -0.13, "bader_charges_e": {"C1": 0.29, "H2": 0.01, "H3": 0.02, "O4": -1.03, "H5": 0.57}, "work_function_eV": {"the_layer_alone": 3.09, "with_it": 3.04}, "wavenumbers_cm-1": "116 170 182 281 496 632 710 846 1060 1102 1265 1385 2921 3007 3299", "to_the_nearest_spectators_Å": ["H5–N(l) 2.05", "H3–N(l) 2.44", "O4–H(l) 2.96"], "structure_Å": "C1 0.00 0.00 1.98; H2 -0.98 0.17 2.45; H3 0.57 -0.80 2.49; O4 0.72 1.26 2.08; H5 1.70 1.09 2.16; Rh(s) -0.32 -0.55 0.02; Rh(s) 0.98 1.72 -0.11; N(l) 3.61 1.83 2.06; N(l) 0.84 -3.18 2.02; H(l) -1.15 3.54 2.14"}, "notes": ["Some of the clean face's values are from a cell of another width."], "run_times": ["a search for a fragment's layers with the learned potential PET-MAD (220 atoms): 6,507 s on 16 vCPUs (AMD EPYC).", "anneals by molecular dynamics, and relaxations with a learned potential, and not DFT (160 atoms): 91 s on one shared H100.", "relaxations with a learned potential, and not DFT, 2 runs (160 to 165 atoms): 2 s each on one shared H100.", "rev-vdW-DF2 relaxation of a slab in our DFT code, 8 runs (160 to 165 atoms): 304 to 1,490 s each on 16 vCPUs (AMD EPYC, Intel Xeon).", "rev-vdW-DF2 single point on a slab in our DFT code, with a search for lower electronic states, 3 runs (160 to 165 atoms): 145 to 1,406 s each on 16 vCPUs (AMD EPYC, Intel Xeon).", "a search for a fragment's poses with the learned potential PET-MAD (105 atoms): 255 s on 16 vCPUs (Intel Xeon).", "a search for a fragment's poses among spectators with the learned potential PET-MAD (165 atoms): 1,368 s on 16 vCPUs (Intel Xeon).", "r²SCAN+rVV10 single point on a slab in our DFT code, with a search for lower electronic states, 2 runs (160 to 165 atoms): 426 to 667 s each on 16 vCPUs (AMD EPYC, Intel Xeon).", "optB88-vdW single point on a slab in our DFT code, with a search for lower electronic states, 2 runs (160 to 165 atoms): 123 to 149 s each on 16 vCPUs (AMD EPYC).", "RPBE single point on a slab in our DFT code, with a search for lower electronic states, 2 runs (160 to 165 atoms): 89 to 175 s each on 16 vCPUs (AMD EPYC).", "rev-vdW-DF2 force constants of an adsorbate by finite differences in our DFT code (165 atoms): 1,523 s on 16 vCPUs (Intel Xeon)."]}